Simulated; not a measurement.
{"conductor": "Ag (fcc)", "boundary": "Σ51 (551)[1-10] symmetric tilt boundary", "disorientation_deg": 16.1, "series": ["The resistance of grain boundaries in Ag (fcc): symmetric tilt about [1-10]", "The resistance of the Σ51 (551)[1-10] symmetric tilt boundary in cubic conductors"], "method": "Landauer transmission at zero bias between two semi-infinite perfect crystals, from plane-wave PAW DFT in our DFT code, in r²SCAN, PBEsol and LAK (the meta-GGA of Lebeda, Aschebrock and Kümmel), all on one structure. The junction's potential comes from a slab of 84 atoms, with about 15 Å or more of each crystal, k-points that span 38 Å or more, a Gaussian smearing of 0.1 eV and no search for lower electronic states. Each crystal's potential comes from a bulk run of its own. The plane waves fade out smoothly around 420 eV in r²SCAN, 330 eV in PBEsol and 570 eV in LAK. The conductance per area, G, is averaged over the electrons' energies at 300 K, with the atoms at rest, and is summed over 946 inequivalent k-points in r²SCAN, which the program refined. With G₁ and G₂ the perfect crystals' ballistic conductances, the specific resistance is 1/G − (1/G₁ + 1/G₂)/2, a formula that takes the arriving electrons' directions to be randomised. 1 fΩ m² is 10⁻¹⁵ Ω m². In r²SCAN, PBEsol and LAK we left out the program's second self-consistent run, at 300 K and on refined k-points.", "structure_found_by": "The clean boundary is flat, ordered and at 0 K. 1,764 trials on interatomic potentials, ranked by the learned potential PET-MAD, proposed its forms. r²SCAN relaxed the best in a periodic bicrystal, whose boundaries are about 13 Å apart, and this is the lowest that ended soundly, or the simplest that ties with it. It was then set between two perfect crystals at r²SCAN's lattice, which were held at the offset of that bicrystal's grains, and r²SCAN relaxed the 19 Å between them again, in a slab with about 7 Å or more of each.", "tests": "On 15 ordered grain boundaries in 11 conductors, 25 Å of each crystal in the slab changed the resistance by at most 0.5%. Relaxing a region about 10 Å thicker around each of those boundaries changed its resistance by at most 2%. As a second code, SIESTA with TBtrans repeated 200 of our smaller ordered boundaries in PBEsol, on the same structures and by the same formula. Of those, 95 had a guest, and 183 were drawn at random. It gave no result on 2 more. Our DFT code's whole resistance differed from SIESTA's by a median 1.3%, and by at most 20%.", "lab_check": "This method missed its lab check. As a share of what measured polycrystals show for each boundary crossed, which is itself uncertain by up to twofold, the median resistance of clean coincidence boundaries was about 90% in Al, 20% in Cu and 20% in Ni. Against less certain measurements it was about 50% in Au and 80% in Mo. Aluminium's coherent twin resisted 9 times as much as in its one measurement, in each of two programs. Earlier studies by this method missed too, as real boundaries in bulk metals resisted more than the calculated ones.", "results": {"r²SCAN": {"specific_resistance_fOhm_m2": 0.129, "conductance_per_fOhm_m2": 0.8085, "perfect_crystal's_ballistic_conductance_per_fOhm_m2": 0.903, "percent_of_channels_reflected": 10.4, "program's_estimate_of_the_k_sum's_error_in_the_conductance_percent": 0.3}, "PBEsol": {"specific_resistance_fOhm_m2": 0.138, "conductance_per_fOhm_m2": 0.7998, "perfect_crystal's_ballistic_conductance_per_fOhm_m2": 0.899, "percent_of_channels_reflected": 11.1, "program's_estimate_of_the_k_sum's_error_in_the_conductance_percent": 0.3}, "LAK": {"specific_resistance_fOhm_m2": 0.125, "conductance_per_fOhm_m2": 0.8112, "perfect_crystal's_ballistic_conductance_per_fOhm_m2": 0.903, "percent_of_channels_reflected": 10.1, "program's_estimate_of_the_k_sum's_error_in_the_conductance_percent": 0.3}}, "range_across_methods_as_percent_of_their_mean": 10.1, "resistivity_that_one_such_boundary_across_a_line_every_10_nm_would_add_uOhm_cm": {"r²SCAN": 1.29, "PBEsol": 1.38, "LAK": 1.25}, "copper_calculated_likewise": {"boundary": "Σ51 (551)[1-10] symmetric tilt boundary", "specific_resistance_fOhm_m2": {"r²SCAN": 0.123, "PBEsol": 0.122, "LAK": 0.125}, "this_boundary's_over_that": {"r²SCAN": 1.0, "PBEsol": 1.1, "LAK": 1.0}}, "the_boundary": {"about": "In r²SCAN, for the clean boundary in the periodic bicrystal. A bond joins atoms within 3.5 Å. An atom is disturbed if its neighbours lie, as a root mean square, over a tenth of the shortest bond from their places in either grain.", "lattice_constants_A": [4.105, 4.105, 4.105], "energy_J_m2": 0.457, "excess_volume_A3_per_A2": 0.29, "repeat's_area_A2": 30.1, "the_boundary's_plane_is": "a mirror", "disturbed_atoms_per_nm2": 19.9, "net_bonds_missing_per_nm2": 10.0, "shortest_distances_A": {"bicrystal": {"Ag–Ag": 2.64}, "bulk": {"Ag–Ag": 2.9}}}, "its_electrons": {"method": "r²SCAN", "percent_reflected_at_0.15_eV_below_the_Fermi_level_at_it_and_0.15_eV_above": [9.3, 10, 12], "least_and_most_Bader_charge_e": {"between_the_crystals": {"Ag": [-0.02, 0.01]}, "in_the_lower_crystal": {"Ag": 0.0}}}, "structure": {"repeat_in_the_plane_A": [[2.9027, 0.0, 0.0], [1.4514, 10.3647, 0.0]], "lower_crystal": {"fills_the_heights_below_A": 3.592, "vectors_A": [[-2.9027, 0.0, 0.0], [-1.4514, -10.3647, 0.0], [0.0, -4.0646, 0.5748]], "atoms_A": [["Ag", 2.177, 7.215, 6.178]]}, "atoms_between_A": [["Ag", 2.177, 2.749, 3.879], ["Ag", 3.628, 9.047, 4.45], ["Ag", 0.726, 4.976, 5.03], ["Ag", 0.726, 0.93, 5.599], ["Ag", 2.177, 7.199, 6.163], ["Ag", 2.177, 3.163, 6.759], ["Ag", 3.628, 9.473, 7.303], ["Ag", 3.628, 5.341, 7.947], ["Ag", 0.726, 1.39, 8.483], ["Ag", 2.177, 7.573, 8.958], ["Ag", 2.177, 3.557, 9.725], ["Ag", 3.628, 9.946, 10.109], ["Ag", 3.628, 5.657, 10.965], ["Ag", 0.726, 1.828, 11.476], ["Ag", 2.177, 7.992, 11.614], ["Ag", 2.177, 3.992, 12.932], ["Ag", 3.628, 10.153, 12.932], ["Ag", 2.177, 7.992, 14.25], ["Ag", 0.726, 1.828, 14.387], ["Ag", 3.628, 5.657, 14.898], ["Ag", 3.628, 9.946, 15.755], ["Ag", 2.177, 3.557, 16.138], ["Ag", 2.177, 7.573, 16.905], ["Ag", 0.726, 1.39, 17.381], ["Ag", 3.628, 5.341, 17.916], ["Ag", 3.628, 9.473, 18.56], ["Ag", 2.177, 3.163, 19.104], ["Ag", 2.177, 7.199, 19.7], ["Ag", 0.726, 0.93, 20.264], ["Ag", 0.726, 4.976, 20.833], ["Ag", 3.628, 9.047, 21.413], ["Ag", 2.177, 2.749, 21.985]], "upper_crystal": {"fills_the_heights_above_A": 22.271, "vectors_A": [[2.9027, 0.0, 0.0], [1.4514, 10.3647, 0.0], [0.0, 4.0646, 0.5748]], "atoms_A": [["Ag", 2.177, 3.15, 19.11]]}}, "run_times": ["r²SCAN relaxation between two leads, in our DFT code (56 atoms): 55 s on 32 vCPUs (AMD EPYC 9755).", "r²SCAN transmission in our DFT code (84 atoms): 861 s on 32 vCPUs (Intel Xeon).", "PBEsol transmission in our DFT code (84 atoms): 1,068 s on 32 vCPUs (AMD EPYC 9755).", "LAK transmission in our DFT code (84 atoms): 1,567 s on 32 vCPUs (AMD EPYC 9755)."]}